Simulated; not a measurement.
{"formula": "CsFeI4", "space_group": "Ccce", "property": "electric field gradients and quadrupole couplings", "method": {"name": "r²SCAN+U+rVV10 (U = 2.5 eV on Fe)", "program": "dft", "known_error": "In our tests on 74 crystals, none a known magnet or with a U, 83 quadrupole couplings lay typically 10% from the measured ones, but small ones can be far off, and in four salts with nearly degenerate d orbitals Fe's Mössbauer splittings were mostly 1.6 to 3 times too large."}, "notes": ["The gradients are for atoms at rest. Vzz is the tensor's principal value of largest size. A coupling is the size of eQVzz/h, for the isotope's tabulated quadrupole moment Q (Stone, IAEA, INDC(NDS)-0833, 2021).", "Spin–orbit coupling is left out, which can move the gradients at and beside I. In our tests it moved some heavy elements' by next to nothing, and Bi's in Bi₂Se₃ by over half.", "The gradients are those of the magnetic state, whose order, uneven filling of the orbitals or slight distortion can give a site a gradient or an asymmetry that the structure's symmetry forbids. Where it makes a site's atoms differ, the largest is given. An NQR line leaves out the hyperfine field of that order, which would split it.", "The remaining notes are on the crystal's structure and ground state.", "In our tests on five chlorides and bromides, the gap in r²SCAN with a U was up to 1.5 eV too narrow.", "r²SCAN+U+rVV10 can choose the wrong magnetic order, or give one to a crystal that really has none."], "caution": "Some of these results are doubtful; see the notes after them.", "values": {"sites": {"Cs": {"Vzz_1e21_V_per_m2": 4.07, "asymmetry": 0.47, "isotope": "133Cs", "quadrupole_coupling_size_MHz": 0.338, "highest_NQR_line_MHz": 0.071}, "Fe": {"Vzz_1e21_V_per_m2": -1.28, "asymmetry": 0.99}, "I": {"Vzz_1e21_V_per_m2": 32.8, "asymmetry": 0.22, "Vzz_axis": "towards a neighbouring Fe", "isotope": "127I", "quadrupole_coupling_size_MHz": 546, "highest_NQR_line_MHz": 162}}}, "structure": {"origin_choice": 2, "cell": {"a": 9.644, "b": 12.998, "c": 9.367}, "sites": [["Cs", "4a", 0, 0.25, 0.25], ["Fe", "4b", 0, 0.25, 0.75], ["I", "16i", 0.1476, 0.1284, 0.5973]], "relaxed_in": "r²SCAN+U+rVV10 (U = 2.5 eV on Fe)", "starting_structure": "a calculated one from the Alexandria database"}, "ground_state": {"method": "r²SCAN+U+rVV10", "program": "dft", "energy_above_hull_meV_per_atom": 70, "magnetic_order": "antiferromagnetic"}, "notes_on_the_results": {"notes": ["By Löwdin's projections, I's p orbital along the axis of Vzz holds 1.66 electrons, and the two across it 1.86 each on average. These counts move charge from anions to cations, so they compare only between sites with like neighbours, and to about 0.03 electron. In our tests an imbalance of under 0.2 electron followed the gradient poorly.", "Where the asymmetry is near 1, Vzz's sign and axis say little.", "The remaining notes are on the crystal's structure and ground state.", "The crystal's relaxation began in space group P4_2/nmc with 12 atoms in the primitive cell, and didn't keep that symmetry.", "Another structure of this formula, a measured one (COD 8103982) in space group P2_1/c, lies 45 meV per atom below the crystal."]}, "run_times": {"this_property": ["r²SCAN+U+rVV10 single point with electric field gradients (24 atoms, 36 k-points, spin-polarised): 79 s on 16 vCPUs (Intel Xeon).", "r²SCAN+U+rVV10 single point (24 atoms, 36 k-points, spin-polarised): 49 s on 16 vCPUs (AMD EPYC).", "Together these used 34 vCPU-minutes."]}}